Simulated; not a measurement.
{"material": "amorphous SiO₂/largely crystalline HfO₂ with an oxide layer of 75% Gd and 25% Zr", "family": "dipole layers between amorphous silica and largely crystalline hafnia", "design": {"dopant": "Zr", "codopant": "Gd", "share": 75}, "added_cations_1e14_per_cm2": {"Gd": 5.44, "Zr": 1.81}, "method": "Learned potentials made this structure. NEP89 quenched the two films, and PET-MAD relaxed them, and then, with every mass set to 25 u, melted the middle of the stack at 5000 K, held it at 3200 K for 4.5 ps, cooled it to 1400 K in 9 ps and then to 100 K, and relaxed it. r²SCAN in VASP at 420 eV (PAW, Γ point, dipole correction) then relaxed it for up to 12 steps, towards 0.12 eV/Å. Atoms tagged 0 stayed where the potentials put them, and those tagged 2 moved as one body. A threshold shift is the vacuum step of a blank, which is the same stack with a layer of HfO₂, less this stack's. The learned potential is poor for open 4f shells, so it melted Y in place of Gd, and only the DFT relaxation tells the two apart. There Gd is trivalent, with its 4f electrons held in the core, so their levels are left out of the gap. Our DFT code has no PAW file of Eu, Gd or Yb with 4f in the core, so VASP calculated these cells. The undoped ones are our DFT code's.", "check_against_measurements": "This method missed its check: for six elements, differences between mean shifts were 0.32 V off, where 0.25 was allowed and predicting no change gives 0.44. That supports a large change's direction, and not its size. The other quantities are unchecked. Measured with Gd alone, in other stacks: about −0.35 V from a cap of unknown dose, though +0.11 V without the gate's silicon overlayer (Caraveo-Frescas et al., Applied Physics Letters, 2012). No measured shift was compared for Zr.", "limits": "There is no silicon channel, gate metal or fixed charge, and the layer was put at the interface by hand. The potentials have no explicit long-range electrostatics. PET-MAD's energies favour large dipoles more than r²SCAN's do, so it probably exaggerates differences between layers. The slab's free faces can set its gap. The melt's height is fixed by an assumed volume for each oxide, which the added thickness mostly repeats.", "note": "This is one small glass. Its step scatters from glass to glass by 0.6 to 1.2 V, depending on the layer, so only the mean of many is a prediction. A state's shares are of its weight inside VASP's PAW spheres, and another division would give other shares.", "zero_of_the_shifts": "The blank only adds HfO₂ to HfO₂, which should shift nothing, yet its vacuum step lies 0.26 ± 0.05 V from that of the stack with no layer, for an unknown cause. So the zero of these shifts is unsure by about that much, and those from the blank were mostly more negative than the measured ones. This layer's mean shift is negative from the blank and positive from the stack with no layer, so the calculation doesn't show which way it moves a threshold.", "threshold_shift_of_all_cells_V": {"mean": -0.244, "standard_error": 0.07, "cells": 128, "mean_from_the_stack_with_no_layer": 0.021}, "r2SCAN": {"vacuum_step_hafnia_less_silica_eV": -1.676, "slab_gap_eV": 3.999, "highest_filled_state_shares": {"O": 0.98, "Si": 0.01, "Hf": 0.0, "Gd": 0.02, "Zr": 0.0}, "lowest_empty_state_shares": {"O": 0.09, "Si": 0.01, "Hf": 0.11, "Gd": 0.03, "Zr": 0.76}, "threshold_shift_V": 0.909, "largest_force_left_eV_per_angstrom": 0.446, "dopants": {"Gd": {"effective_coordination_number": 5.26, "oxygen_bond_angstrom": 2.325, "share_of_its_oxygens_on_Si": 0.67, "share_of_its_oxygens_on_Hf": 0.37}, "Zr": {"effective_coordination_number": 4.94, "oxygen_bond_angstrom": 2.058, "share_of_its_oxygens_on_Si": 0.44, "share_of_its_oxygens_on_Hf": 0.56}}, "Si_O_Si_bridges": 40, "oxygens_on_one_Si": 16, "O_O_bonds": 0}, "structure_from_the_learned_potentials": {"cell_angstrom": [10.5, 10.5, 29.0], "elements": "O Si Si O O Si Si O O Si O O O O O O Si Si O O O O O Si O O O O O Si O O Si Si Si O O O O O Si O Si O O Si O Si O O O O O O Si Si Si O Si O Si O O O O O Si Si Si O O O O O Hf O O O O O Hf O Hf O Hf O O O O Hf O O O O O Hf O Hf Hf O Hf O O Hf Hf O O O O Hf O O Hf O O Hf Hf O Hf Hf O Hf Hf O O O Hf O O O O Hf O Hf O O Hf Hf O O O O O O Gd Zr Gd O O O O O O O Gd O Gd Zr O Gd O O O Gd O", "tags": "100010010110110111110011000011111010011100101100100110011100101100100111222212212121221211222221122221211212112212211212111111212112211222111111111111111111111111111", "positions_angstrom": [[3.659, 4.051, 12.309], [0.858, 0.258, 6.441], [0.683, 7.931, 6.093], [0.767, 7.976, 7.723], [8.067, 3.075, 15.428], [5.648, 7.048, 6.348], [1.409, 3.101, 6.506], [4.192, 7.038, 9.822], [6.904, 7.275, 5.295], [9.673, 2.833, 15.723], [9.345, 7.934, 16.666], [8.52, 2.298, 7.968], [10.188, 4.294, 16.362], [8.617, 1.063, 10.09], [2.857, 6.079, 7.813], [5.113, 3.29, 14.186], [2.08, 4.538, 11.793], [7.908, 9.665, 13.09], [9.799, 9.457, 9.271], [1.659, 8.958, 10.207], [10.346, 3.455, 6.248], [1.143, 9.414, 5.559], [1.13, 0.443, 12.812], [4.85, 10.375, 12.549], [4.306, 6.373, 5.692], [8.108, 4.556, 6.747], [7.948, 8.412, 7.38], [8.141, 2.042, 5.495], [4.412, 8.564, 16.24], [7.941, 2.514, 9.585], [8.333, 6.152, 12.044], [6.374, 2.324, 10.393], [4.728, 7.728, 11.196], [8.178, 8.204, 5.759], [8.47, 9.944, 10.042], [1.36, 10.481, 7.964], [1.685, 6.778, 5.565], [1.614, 5.428, 13.047], [6.985, 9.53, 9.394], [2.223, 5.448, 10.43], [8.206, 0.493, 6.049], [6.148, 6.028, 7.496], [7.962, 6.577, 13.565], [6.993, 0.261, 7.144], [6.189, 4.932, 11.207], [3.997, 2.676, 13.172], [1.627, 2.932, 8.093], [8.802, 3.104, 6.572], [4.493, 1.446, 12.251], [5.395, 8.51, 7.077], [6.852, 3.969, 8.998], [9.087, 3.49, 10.16], [4.469, 9.373, 11.294], [9.749, 0.4, 6.563], [2.838, 5.842, 6.219], [5.695, 3.808, 10.143], [7.245, 6.161, 10.855], [6.332, 7.477, 11.162], [6.639, 9.308, 7.812], [1.596, 1.596, 5.873], [1.331, 1.411, 14.075], [2.412, 4.269, 5.933], [8.5, 9.459, 11.586], [5.642, 4.724, 16.528], [9.667, 7.594, 5.57], [8.064, 9.692, 5.054], [3.378, 5.71, 9.326], [0.899, 9.18, 8.814], [7.376, 5.182, 8.064], [7.892, 6.119, 9.348], [0.137, 2.475, 14.447], [4.327, 4.332, 9.447], [4.582, 6.536, 22.135], [4.252, 8.285, 23.946], [3.103, 10.036, 23.52], [7.061, 4.786, 23.899], [5.925, 10.073, 18.373], [9.505, 8.288, 23.943], [7.103, 10.039, 21.94], [8.391, 1.221, 20.142], [0.44, 1.286, 22.413], [9.088, 6.057, 14.589], [5.696, 4.785, 22.421], [6.354, 2.5, 17.993], [3.106, 3.035, 23.517], [1.808, 4.791, 23.896], [3.486, 6.738, 18.127], [7.109, 6.53, 21.938], [6.3, 4.76, 20.188], [7.323, 9.979, 19.812], [4.579, 3.036, 22.126], [4.578, 10.038, 22.135], [9.831, 6.539, 22.13], [1.807, 1.286, 23.886], [9.504, 4.791, 23.946], [2.043, 10.067, 19.751], [7.842, 8.182, 13.746], [8.359, 6.536, 23.523], [5.694, 1.288, 22.424], [9.502, 1.282, 23.941], [8.358, 3.037, 23.528], [3.354, 10.228, 17.939], [1.854, 3.04, 21.933], [2.214, 3.035, 19.806], [3.851, 4.906, 17.448], [7.11, 3.036, 21.941], [3.124, 4.832, 19.597], [9.83, 3.04, 22.137], [0.692, 1.207, 20.285], [9.869, 1.297, 18.698], [9.824, 10.036, 22.125], [7.063, 8.285, 23.891], [10.246, 4.685, 18.444], [1.854, 10.033, 21.932], [1.858, 6.535, 21.933], [7.19, 2.908, 19.828], [7.089, 6.625, 19.777], [4.248, 1.29, 23.945], [4.661, 8.415, 18.283], [3.106, 6.535, 23.521], [0.735, 6.556, 18.263], [4.701, 1.265, 18.489], [2.139, 6.642, 19.768], [4.926, 1.19, 16.187], [0.649, 4.802, 20.281], [0.878, 2.936, 18.373], [0.445, 4.79, 22.418], [8.741, 10.056, 18.34], [1.811, 8.288, 23.89], [8.804, 10.497, 14.105], [0.72, 8.289, 20.272], [8.358, 10.035, 23.522], [7.06, 1.29, 23.9], [9.906, 8.306, 18.59], [5.885, 8.258, 20.269], [4.251, 4.782, 23.94], [0.444, 8.289, 22.415], [5.692, 8.287, 22.421], [8.557, 5.903, 18.483], [5.861, 1.343, 20.269], [6.269, 7.126, 17.971], [0.942, 8.196, 14.323], [9.736, 1.501, 16.652], [3.237, 8.431, 19.87], [1.935, 8.969, 12.451], [6.188, 2.849, 15.962], [4.432, 5.596, 14.024], [3.954, 7.166, 12.504], [8.437, 8.176, 19.978], [0.675, 9.938, 18.228], [8.884, 3.24, 18.824], [1.607, 0.387, 15.375], [1.346, 3.183, 11.433], [2.946, 5.325, 15.723], [0.786, 6.076, 14.906], [6.568, 6.066, 14.262], [10.149, 9.698, 15.54], [3.595, 10.243, 15.774], [2.72, 2.271, 14.048], [0.372, 2.37, 9.763], [3.786, 9.917, 13.702], [3.606, 2.962, 18.012], [6.384, 10.269, 12.992], [7.696, 6.367, 16.441], [3.24, 1.267, 19.97]]}, "structure_after_r2SCAN": {"cell_angstrom": [10.5, 10.5, 29.0], "elements": "O Si Si O O Si Si O O Si O O O O O O Si Si O O O O O Si O O O O O Si O O Si Si Si O O O O O Si O Si O O Si O Si O O O O O O Si Si Si O Si O Si O O O O O Si Si Si O O O O O Hf O O O O O Hf O Hf O Hf O O O O Hf O O O O O Hf O Hf Hf O Hf O O Hf Hf O O O O Hf O O Hf O O Hf Hf O Hf Hf O Hf Hf O O O Hf O O O O Hf O Hf O O Hf Hf O O O O O O Gd Zr Gd O O O O O O O Gd O Gd Zr O Gd O O O Gd O", "tags": "100010010110110111110011000011111010011100101100100110011100101100100111222212212121221211222221122221211212112212211212111111212112211222111111111111111111111111111", "positions_angstrom": [[3.838, 3.849, 12.116], [0.858, 0.258, 6.441], [0.683, 7.931, 6.093], [0.767, 7.976, 7.723], [8.204, 2.817, 15.115], [5.648, 7.048, 6.348], [1.409, 3.101, 6.506], [4.364, 6.928, 9.702], [6.904, 7.275, 5.295], [9.781, 2.43, 15.392], [9.847, 7.192, 16.3], [8.52, 2.298, 7.968], [10.258, 3.873, 16.097], [8.586, 1.045, 10.084], [2.857, 6.079, 7.813], [5.257, 2.963, 13.978], [2.241, 4.467, 11.764], [7.994, 9.516, 13.045], [9.828, 9.491, 9.266], [1.724, 8.834, 10.12], [10.346, 3.455, 6.248], [1.143, 9.414, 5.559], [1.253, 0.134, 12.563], [4.94, 10.168, 12.351], [4.306, 6.373, 5.692], [8.108, 4.556, 6.747], [7.948, 8.412, 7.38], [8.141, 2.042, 5.495], [4.409, 7.858, 15.815], [7.954, 2.511, 9.588], [8.544, 6.098, 11.877], [6.399, 2.336, 10.411], [4.91, 7.614, 11.056], [8.178, 8.204, 5.759], [8.48, 9.934, 10.024], [1.36, 10.481, 7.964], [1.685, 6.778, 5.565], [1.963, 5.35, 13.075], [6.998, 9.522, 9.388], [2.332, 5.448, 10.446], [8.206, 0.493, 6.049], [6.148, 6.028, 7.496], [8.25, 6.42, 13.43], [6.993, 0.261, 7.144], [6.254, 4.956, 11.176], [4.1, 2.444, 12.968], [1.627, 2.932, 8.093], [8.802, 3.104, 6.572], [4.594, 1.218, 12.042], [5.395, 8.51, 7.077], [6.852, 3.969, 8.998], [9.116, 3.457, 10.179], [4.598, 9.231, 11.061], [9.749, 0.4, 6.563], [2.838, 5.842, 6.219], [5.705, 3.803, 10.152], [7.388, 6.116, 10.778], [6.519, 7.452, 11.081], [6.639, 9.308, 7.812], [1.596, 1.596, 5.873], [1.471, 1.079, 13.835], [2.412, 4.269, 5.933], [8.572, 9.399, 11.541], [5.925, 4.056, 16.288], [9.667, 7.594, 5.57], [8.064, 9.692, 5.054], [3.434, 5.659, 9.278], [0.899, 9.18, 8.814], [7.376, 5.182, 8.064], [8.005, 6.096, 9.271], [0.245, 2.123, 14.138], [4.353, 4.272, 9.393], [4.918, 5.884, 21.687], [4.588, 7.633, 23.498], [3.44, 9.384, 23.072], [7.397, 4.134, 23.452], [6.22, 9.413, 17.901], [9.841, 7.637, 23.495], [7.44, 9.387, 21.492], [8.686, 0.563, 19.657], [0.776, 0.634, 21.966], [9.385, 5.672, 14.279], [6.033, 4.133, 21.973], [6.63, 1.826, 17.582], [3.443, 2.383, 23.07], [2.145, 4.139, 23.448], [4.016, 5.999, 17.913], [7.446, 5.878, 21.49], [6.613, 4.128, 19.734], [7.622, 9.337, 19.34], [4.916, 2.384, 21.679], [4.914, 9.387, 21.687], [10.167, 5.887, 21.682], [2.144, 0.634, 23.438], [9.84, 4.139, 23.498], [2.351, 9.412, 19.329], [8.265, 8.03, 13.7], [8.696, 5.884, 23.075], [6.031, 0.636, 21.977], [9.838, 0.63, 23.494], [8.694, 2.385, 23.08], [3.63, 9.59, 17.587], [2.19, 2.388, 21.486], [2.515, 2.32, 19.387], [4.133, 4.2, 17.153], [7.446, 2.384, 21.494], [3.407, 4.123, 19.235], [10.166, 2.388, 21.69], [1.017, 0.599, 19.854], [10.163, 0.692, 18.299], [10.16, 9.384, 21.677], [7.399, 7.634, 23.444], [10.581, 4.079, 18.144], [2.19, 9.381, 21.485], [2.195, 5.884, 21.485], [7.469, 2.274, 19.398], [7.397, 6.024, 19.354], [4.585, 0.638, 23.498], [4.987, 7.747, 17.788], [3.442, 5.883, 23.073], [1.19, 5.877, 17.809], [4.999, 0.582, 18.096], [2.52, 5.996, 19.375], [5.074, 0.539, 15.801], [0.99, 4.174, 19.903], [1.157, 2.319, 17.951], [0.781, 4.138, 21.971], [9.05, 9.401, 17.811], [2.147, 7.636, 23.442], [8.747, 10.437, 14.098], [1.055, 7.612, 19.831], [8.694, 9.383, 23.074], [7.397, 0.638, 23.453], [10.208, 7.631, 18.206], [6.198, 7.636, 19.836], [4.587, 4.13, 23.493], [0.78, 7.638, 21.967], [6.029, 7.635, 21.974], [9.002, 5.382, 18.264], [6.182, 0.67, 19.84], [6.668, 6.51, 17.518], [1.23, 7.995, 14.285], [9.817, 1.106, 16.336], [3.554, 7.804, 19.402], [2.08, 8.604, 12.283], [6.356, 2.185, 15.566], [4.62, 5.46, 13.908], [4.165, 7.034, 12.368], [8.728, 7.608, 19.57], [0.952, 9.337, 17.832], [9.183, 2.685, 18.527], [1.718, 0.088, 15.153], [1.42, 3.163, 11.41], [3.201, 4.834, 15.554], [1.012, 5.925, 15.025], [6.85, 5.874, 14.093], [10.167, 9.306, 15.385], [3.603, 9.656, 15.482], [2.804, 2.024, 13.798], [0.403, 2.278, 9.786], [3.853, 9.658, 13.45], [3.877, 2.25, 17.659], [6.421, 9.962, 12.937], [8.043, 5.274, 16.091], [3.56, 0.584, 19.596]]}, "run_times": ["melt and quench of 2 cells with the learned potential PET-MAD, 64 runs (165 atoms): 2,067 to 12,737 s each on 4 vCPUs (AMD EPYC, Intel Xeon).", "r²SCAN relaxation in VASP, 128 runs (165 atoms): 1,001 to 4,158 s each on 16 vCPUs (AMD EPYC, Intel Xeon).", "HSE06 single point in VASP, 4 runs (165 atoms): 1,374 to 1,859 s each on 16 vCPUs (AMD EPYC, Intel Xeon)."]}